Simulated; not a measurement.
{"formula": "NiVO3", "space_group": "P-1", "property": "dielectric response", "method": {"name": "r²SCAN+U (U = 2.4 eV on Ni and 1 eV on V) finite displacements for the vibrations and the Born charges, by forces and Berry phases, and HSE06 perturbation theory for the electronic permittivity, at 0 K, in its magnetic order", "program": "dft", "known_error": "In our tests of this method on magnetic insulators in which HSE06 gave a value, most of them with a U, the electronic permittivity was typically 5% from the measured one (12 crystals, whose mean errors reached 10%), and the static one typically 7% (15, many measured at room temperature, whose mean errors reached 21%)."}, "notes": ["Perturbation theory here doesn't take r²SCAN with spin, so the electronic permittivity is HSE06's, on the same structure.", "The indices and the reflectance, at normal incidence, hold well below the gap and above the vibrations, and the polarisability is by Clausius and Mossotti's relation. A single permittivity is a mean over directions, and the single index and the reflectance follow from the mean electronic permittivity. The principal indices are listed lowest first, and the birefringence is their spread.", "Tensors have x along a and y in the plane of a and b, and a Born tensor is that of the atom at its site's listed position, with a row for each direction of the field. An element's sites are numbered in the structure's order.", "The listed frequencies are harmonic, at Γ and transverse, with each degenerate set given once. Stability away from Γ wasn't calculated.", "The remaining notes are on the crystal's structure and ground state.", "In our tests on oxides, the gap in r²SCAN with a U missed measured ones by 0.5 eV on average, and was about as often too wide as too narrow.", "r²SCAN+U can choose the wrong magnetic order, or give one to a crystal that really has none."], "caution": "Some of these results are doubtful; see the notes after them.", "structure": {"cell": {"a": 4.896, "b": 4.982, "c": 5.366, "alpha": 62.64, "beta": 64.54, "gamma": 61.33}, "sites": [["Ni", "2i", 0.1519, 0.148, 0.0522], ["V", "2i", 0.3571, 0.3385, 0.4433], ["O", "2i", 0.0723, 0.4438, 0.2618], ["O", "2i", 0.265, 0.9367, 0.7364], ["O", "2i", 0.4596, 0.7284, 0.2599]], "relaxed_in": "r²SCAN+U (U = 2.4 eV on Ni and 1 eV on V)", "starting_structure": "a calculated one from the Materials Project"}, "values": {"static_permittivity": 17.2, "electronic_permittivity": 5.72, "ionic_permittivity": 11.5, "refractive_index": 2.39, "principal_refractive_indices": [2.278, 2.365, 2.526], "birefringence": 0.249, "reflectance_below_the_gap": 0.168, "electronic_polarisability_Å3_per_formula_unit": 7.17, "static_permittivity_tensor": [[21.8, 0, 4.1], [0, 15.2, -0.3], [4.1, -0.3, 14.5]], "electronic_permittivity_tensor": [[6.23, -0.13, 0.36], [-0.13, 5.62, -0.1], [0.36, -0.1, 5.32]], "born_charges_e": [{"site": "Ni", "mean": 2.33, "tensor": [[2.22, -0.21, 0.18], [0.01, 2.03, -0.01], [-0.06, -0.03, 2.74]]}, {"site": "V", "mean": 4.88, "tensor": [[6.0, 0.01, 0.64], [-0.14, 4.96, -0.17], [0.9, -0.22, 3.68]]}, {"site": "O1", "mean": -2.44, "tensor": [[-3.46, 0.66, -1.01], [0.76, -1.85, -0.03], [-1.06, -0.1, -2.01]]}, {"site": "O2", "mean": -2.31, "tensor": [[-1.87, 0.22, 0.62], [0.16, -2.97, -0.32], [0.63, -0.26, -2.08]]}, {"site": "O3", "mean": -2.46, "tensor": [[-2.89, -0.68, -0.43], [-0.79, -2.16, 0.53], [-0.41, 0.61, -2.32]]}], "infrared_active_frequencies_cm-1": [229, 242, 271, 302, 374, 383, 420, 458, 490, 553, 586, 693], "permittivity_that_each_adds": [0.13, 0.22, 3.18, 1.48, 1.34, 0.93, 0.28, 0.91, 1.21, 0.9, 0.63, 0.26], "other_optical_frequencies_cm-1": [185, 220, 234, 244, 271, 307, 320, 364, 405, 435, 475, 498, 603, 635, 712], "highest_polar_longitudinal_frequency_cm-1": 835}, "ground_state": {"method": "r²SCAN+U", "program": "dft", "energy_above_hull_meV_per_atom": 12, "magnetic_order": "antiferromagnetic"}, "notes_on_the_results": {"notes": ["Of the 11.5 that the ions add to the mean permittivity, 3.18 comes from the vibration at 271 cm⁻¹ (kinetic energy 45% Ni, 44% O and 11% V), 1.48 from that at 302 cm⁻¹ (79% O and 20% Ni) and 1.34 from that at 374 cm⁻¹ (78% O and 14% V). The lowest vibration that adds 0.1 or more is at 229 cm⁻¹ (53% Ni and 43% V), and adds 0.13. The polar vibrations' mean frequency, weighted by what each adds and taken over inverse squares, is 342 cm⁻¹.", "The lowest optical vibration's kinetic energy is 68% Ni and 29% V, and the highest one's 95% O.", "Where the gap without exact exchange is narrow or closed, as it is here, HSE06's electronic permittivity can be far off.", "The structure's symmetry forbids piezoelectricity.", "For comparison, the crystal was relaxed again and calculated wholly in PBEsol, with a U of 6.2 eV on Ni and 2.4 eV on V. Its volume there is 0.2% smaller. Its gap on the k-mesh is then 1.19 eV. That gives a mean electronic permittivity of 6.91 and a static one of 18.8, with the lowest vibration at 182 cm⁻¹. That relaxation, and any run in PBEsol with phonons or Berry phases, count in this record's times, but not in its values.", "The remaining notes are on the crystal's structure and ground state.", "The crystal's relaxation began in space group P1 with 10 atoms in the primitive cell, and ended within 0.03 Å of the higher symmetry of space group P-1."]}, "run_times": {"this_property": ["r²SCAN+U finite-difference Γ-point phonons with their ground state (20 atoms, 120 k-points, spin-polarised): 8.4 min on 16 vCPUs (AMD EPYC).", "r²SCAN+U single point with Berry-phase polarisation, 31 runs (20 atoms, 280 k-points, spin-polarised): 21 s to 2.5 min each on 16 vCPUs, summing to 36 min.", "HSE06 single point (20 atoms, 48 k-points, spin-polarised): 8.6 min on 16 vCPUs (AMD EPYC).", "HSE06 DFPT permittivity and Born charges with their ground state (20 atoms, 48 k-points, further k-points of its own for the field's response, spin-polarised): 13 min on 32 vCPUs (Intel Xeon).", "PBEsol+U single point, 4 runs (20 atoms, spin-polarised): from 16 s (32 k-points, light settings) to 30 s (60 k-points) on 4 vCPUs (AMD EPYC), summing to 92 s.", "PBEsol+U single point (20 atoms, 224 k-points, spin-polarised): 20 s on 16 vCPUs (AMD EPYC).", "PBEsol+U search for the lowest filling of the orbitals, 2 runs (20 atoms, 18 k-points, spin-polarised, light settings): 12 to 82 s each on 4 vCPUs (AMD EPYC).", "PBEsol+U relaxation (20 atoms, 60 k-points, spin-polarised, 10 steps): 19 s on 16 vCPUs (AMD EPYC).", "PBEsol+U single point with band energies, 3 runs (20 atoms, 224 k-points, spin-polarised): from 21 s (bands at 30 k-points) to 44 s (bands at 196 k-points) on 16 vCPUs (AMD EPYC), summing to 94 s.", "PBEsol+U DFPT Γ-point phonons, permittivity and Born charges with their ground state (20 atoms, 120 k-points, further k-points of its own for the field's response, spin-polarised): 2.5 min on 16 vCPUs (AMD EPYC).", "Together these used 23 vCPU-hours."]}}